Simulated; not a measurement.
{"formula": "C7H10FN3O3S", "space_group": "P-1", "property": "band gap under pressure", "method": {"name": "r²SCAN+rVV10, from cells of slightly less and more volume with the shape and atoms relaxed, at 0 K", "program": "dft", "known_error": "In our tests of r²SCAN on nine mostly stiff crystals without moments, the gap's dE/d ln V was on average 1.0 eV from the measured one and its dE/dP 7 meV per GPa, though a soft crystal's error per GPa can be many times that."}, "notes": ["Its molecules, chains or layers are only weakly bound to one another, so the modulus, and any slope per GPa, is rough.", "The remaining notes are on the crystal's structure and ground state.", "In a crystal of molecules, the gap in r²SCAN+rVV10 was typically 35 to 45% narrower than by G₀W₀ in our tests."], "caution": "Some of these results are doubtful; see the notes after them.", "structure": {"cell": {"a": 7.139, "b": 7.233, "c": 10.871, "alpha": 73.73, "beta": 84.01, "gamma": 63.11}, "sites": [["C", "2i", 0.0201, 0.2868, 0.381], ["C", "2i", 0.2237, 0.8423, 0.9356], ["C", "2i", 0.2668, 0.7263, 0.0636], ["C", "2i", 0.3861, 0.3021, 0.9565], ["C", "2i", 0.3788, 0.8852, 0.8637], ["C", "2i", 0.4228, 0.1866, 0.0836], ["C", "2i", 0.463, 0.653, 0.1186], ["H", "2i", 0.0346, 0.0022, 0.3724], ["H", "2i", 0.0522, 0.5564, 0.3706], ["H", "2i", 0.0713, 0.8992, 0.892], ["H", "2i", 0.1466, 0.6922, 0.1206], ["H", "2i", 0.2663, 0.459, 0.621], ["H", "2i", 0.2774, 0.0043, 0.3746], ["H", "2i", 0.2696, 0.703, 0.6102], ["H", "2i", 0.288, 0.3229, 0.3706], ["H", "2i", 0.3012, 0.1527, 0.1387], ["H", "2i", 0.4999, 0.4387, 0.7824], ["O", "2i", 0.1029, 0.137, 0.6786], ["O", "2i", 0.4229, 0.8452, 0.6326], ["O", "2i", 0.4377, 0.156, 0.6676], ["N", "2i", 0.1182, 0.0828, 0.3764], ["N", "2i", 0.1288, 0.3975, 0.3745], ["N", "2i", 0.1875, 0.6213, 0.6051], ["S", "2i", 0.331, 0.0178, 0.6984], ["F", "2i", 0.1949, 0.3739, 0.9036]], "relaxed_in": "r²SCAN+rVV10", "starting_structure": "a measured one from the Crystallography Open Database"}, "values": {"gap_slope_with_pressure_meV_per_GPa": -74.8, "gap_slope_with_log_volume_eV": 0.94, "least_direct_gap_slope_with_log_volume_eV": 0.53, "hydrostatic_bulk_modulus_GPa": 12.5}, "ground_state": {"method": "r²SCAN+rVV10", "program": "dft", "energy_above_hull_meV_per_atom": 178, "band_gap_eV": 4.04, "magnetic_order": "none"}, "notes_on_the_results": {"notes": ["With 2% less and more volume (steps of 0.02 in ln V), and the shape and atoms relaxed, the pressure changes by +0.27 and −0.23 GPa, which is a bulk modulus of 12.5 GPa. Each 1% of volume changes a by 0.29%, b by 0.17% and c by 0.68%, and the angles too.", "The r²SCAN+rVV10 gap changes by −17 meV when squeezed and by +20 meV when stretched, so dE/d ln V is 0.94 eV and dE/dP is −74.8 meV per GPa.", "The least direct gap changes by −9 meV when squeezed and by +12 meV when stretched, so its dE/d ln V is 0.53 eV and its dE/dP is −41.9 meV per GPa.", "A slope of under 1 eV in the volume is within the method's error, so even its sign is unsure.", "The remaining notes are on the crystal's structure and ground state.", "Its volume ends 6% smaller than in the measured structure from which it began. The calculation leaves out thermal and zero-point expansion."]}, "run_times": {"this_property": ["r²SCAN+rVV10 relaxation in a fixed cell, 11 runs (50 atoms, 90 k-points): from 37 s (1 step) to 1.7 min (6 steps) on 16 vCPUs (Intel Xeon), summing to 13 min.", "r²SCAN+rVV10 single point with band energies, 3 runs (50 atoms, 24 k-points): from 14 s to 21 s (both of those: bands at 54 k-points) on 16 vCPUs (Intel Xeon), summing to 55 s.", "Together these used 3.8 vCPU-hours."]}}